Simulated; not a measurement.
{"formula": "C6H15AgF6N3P", "space_group": "P-1", "property": "refractive index and optical absorption", "method": {"name": "r²SCAN+rVV10 by independent particles, moved to HSE06's gap, without excitons, local fields, phonons or spin–orbit coupling", "program": "dft", "known_error": "In our tests on 54 crystals with direct gaps over 1.2 eV, it missed the refractive index measured below the gap by 3% on average, while Abbe numbers were about a quarter too high, and absorption near the edge was often only half the measured."}, "notes": ["Local fields would lower the index and the absorption most for light polarised perpendicular to its chains.", "The onsets rest on HSE06's gap, which is too narrow in such halides, and leave out excitons, which lower a real edge and so take back part of that error. In our tests on five, that gap lay from 1.5 eV under the measured edge of absorption to 0.3 above it.", "The remaining notes are on the crystal's structure and ground state.", "r²SCAN+rVV10 puts Cu's and Ag's filled d levels too high, so such a compound's gap is typically 0.6 to 1.1 eV too narrow, and can close."], "structure": {"cell": {"a": 6.573, "b": 9.038, "c": 9.831, "alpha": 105.82, "beta": 100.1, "gamma": 97.55}, "sites": [["Ag", "2i", 0.1576, 0.2556, 0.3356], ["C", "2i", 0.2511, 0.5939, 0.6171], ["C", "2i", 0.3449, 0.7671, 0.6869], ["C", "2i", 0.3981, 0.4888, 0.657], ["C", "2i", 0.4155, 0.8051, 0.8504], ["C", "2i", 0.4474, 0.3031, 0.1012], ["C", "2i", 0.4548, 0.5249, 0.8215], ["P", "2i", 0.1744, 0.8166, 0.2223], ["N", "2i", 0.1848, 0.86, 0.6542], ["N", "2i", 0.2306, 0.2689, 0.1246], ["N", "2i", 0.2987, 0.3235, 0.5813], ["H", "2i", 0.1059, 0.5686, 0.6552], ["H", "2i", 0.1469, 0.3435, 0.0894], ["H", "2i", 0.1593, 0.1609, 0.0566], ["H", "2i", 0.1745, 0.8657, 0.5515], ["H", "2i", 0.2054, 0.5671, 0.4993], ["H", "2i", 0.1781, 0.2949, 0.6274], ["H", "2i", 0.2316, 0.9726, 0.7194], ["H", "2i", 0.2747, 0.7951, 0.8952], ["H", "2i", 0.3107, 0.4972, 0.8588], ["H", "2i", 0.4028, 0.2543, 0.6022], ["H", "2i", 0.4361, 0.282, -0.0153], ["H", "2i", 0.4384, 0.5494, 0.1479], ["H", "2i", 0.4821, 0.7963, 0.6423], ["H", "2i", 0.4577, 0.4892, 0.3816], ["H", "2i", 0.4987, 0.9267, 0.8959], ["F", "2i", 0.0779, 0.2112, 0.7902], ["F", "2i", 0.1428, 0.6708, 0.0775], ["F", "2i", 0.1508, 0.9345, 0.1253], ["F", "2i", 0.1958, 0.6983, 0.3199], ["F", "2i", 0.2054, 0.961, 0.3691], ["F", "2i", 0.4258, 0.8462, 0.2355]], "relaxed_in": "r²SCAN+rVV10", "starting_structure": "a measured one from the Crystallography Open Database"}, "values": {"refractive_index_at_long_wavelengths": 1.57, "electronic_permittivity": 2.48, "refractive_index_at_589_nm": 1.59, "refractive_index_at_589_nm_by_polarisation": {"at 23° from b": 1.57, "at 46° from c": 1.58, "at 11° from a": 1.6}, "birefringence_at_long_wavelengths": 0.028, "birefringence_at_589_nm": 0.031, "abbe_number": 66, "onset_of_direct_absorption_at_1_per_μm_eV": 5.6, "onset_above_band_gap_eV": 0.36, "onset_of_direct_absorption_at_10_per_μm_eV": 7.52, "direct_absorption_at_589_nm_per_μm": 0, "efficiency_of_an_ideal_solar_cell_0.5_μm_thick_by_direct_absorption_percent": 0.0}, "ground_state": {"method": "r²SCAN+rVV10", "program": "dft", "energy_above_hull_meV_per_atom": 100, "magnetic_order": "none"}, "notes_on_the_results": {"notes": ["Every transition is moved up by 1.23 eV, which makes the least direct gap 5.24 eV, as in HSE06. That is also its band gap.", "The transition across r²SCAN+rVV10's least direct gap, at Γ, is forbidden or nearly so: its Kane energy 2|p|²/m is under 0.01 eV. The first transition at that point whose mean Kane energy is 1 eV or more lies 2.87 eV higher.", "Direct absorption that is under 1 per μm, but can still matter in a thick piece, begins at the least direct gap of 5.24 eV.", "Some polarisation reaches 1 per μm at 5.38 eV, and at 6.49 eV all of them do, a spread of 1.10 eV. The first polarisation lies at 21° from a and the last at 11° from b, 67° apart.", "The remaining notes are on the crystal's structure and ground state.", "Its volume ends 6% smaller than in the measured structure from which it began. The calculation leaves out thermal and zero-point expansion."]}, "run_times": {"this_property": ["HSE06 single point with band energies (64 atoms, 12 k-points, bands at 6 k-points): 34 s on 16 vCPUs (AMD EPYC).", "r²SCAN+rVV10 single point with independent-particle optics (64 atoms, 45 k-points, 261 bands, k·p interpolation between the k-points): 64 s on 16 vCPUs (AMD EPYC).", "r²SCAN+rVV10 single point with independent-particle optics (64 atoms, 45 k-points, 1 k-point for the optics, 92 empty bands): 38 s on 16 vCPUs (AMD EPYC).", "Together these used 36 vCPU-minutes."]}}